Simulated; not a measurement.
{"formula": "TbPtSn", "space_group": "P-62m", "property": "optical response and colour of a metal", "method": {"name": "r²SCAN", "program": "our DFT code", "known_error": "In our tests on 21 metals, its reflectance near 633 nm missed the measured one by 4 percentage points in the median, but by 19 to 28 in copper, TiN and AuAl₂, and in an earlier test by 38 in VN."}, "notes": ["The spectrum is that of independent particles, without local fields or spin–orbit coupling. The free electrons' damping isn't calculated, but taken as 0.1 eV. The transitions between bands are smeared by 0.1 eV, and their lifetimes, which would smooth peaks and dips, are left out.", "A reflectance is a flat surface's at normal incidence, and the colour is that of its mirror reflection in daylight. They and ε are means over polarisations. The film is free-standing and has that mean ε, and the sunlight is AM1.5G. The sphere is far smaller than the wavelength, and a value for a range is a mean over photon energy. The dip is the lowest clear local minimum from 390 to 750 nm, and its place is only rough.", "The 4f electrons of Tb are held in the core, so every transition from or to them is missing.", "The lowest plasmon is taken as the first energy at which ε₁ rises through zero with an ε₂ under 2, or under 5 if that zero is sharp. The strongest peak of energy loss can lie far higher. Over 8 eV ε₁ often grazes zero, so the plasmon can be many eV wide, and another zero could have counted. Its energy hasn't been tested against measurement.", "The remaining notes are on the crystal's structure and ground state.", "Tb is calculated as trivalent, with its 4f electrons held in the core, so their moment and levels are left out. Its PAW file is pslibrary's, regenerated with an added f projector that was set by agreement with VASP.", "The ground state's values with spin–orbit coupling are our DFT code's without it, plus the changes that VASP finds in r²SCAN, since our DFT code can't add it with our PAW files that hold 4f electrons in the core."], "values": {"unscreened_plasma_energy_of_free_electrons_eV": 2.88, "least_unscreened_plasma_energy_over_polarisations_eV": 2.25, "polarisation_of_plasmon_and_onset": "along c", "lowest_plasmon_eV": 14.73, "interband_onset_eV": null, "reflectance_percent": {"450 nm": 42, "550 nm": 50, "633 nm": 54, "650 nm": 55}, "permittivity_at_633_nm": {"ε1": 2.1, "ε2": 21}, "dip_in_reflectance": {"wavelength_nm": 460, "reflectance_percent": 40}, "interband_ε2": {"0.5 eV": 8.4, "0.75 eV": 7.2, "1 eV": 16, "1.25 eV": 24, "1.5 eV": 28, "2 eV": 20, "3 eV": 18, "5 eV": 8.6}, "colour_CIELAB": {"L*": 76, "a*": 0, "b*": 7, "C*": 7}, "sunlight_absorbed_by_an_opaque_piece_percent": 49, "daylight_through_a_10_nm_film_percent": 24, "width_of_hyperbolic_range_eV": 0.0, "absorption_of_a_small_sphere_in_water_um2_per_um3": {"400 to 700 nm": 12, "700 to 1350 nm": 3.0}, "mean_interband_ε2_from_800_to_2500_nm": 17}, "structure": {"cell": {"a": 7.485, "c": 4.023}, "sites": [["Tb", "3f", 0.4062, 0, 0], ["Pt", "1a", 0, 0, 0], ["Pt", "2d", "1/3", "2/3", 0.5], ["Sn", "3g", 0.7421, 0, 0.5]], "relaxed_in": "r²SCAN", "starting_structure": "a calculated one from the Materials Project"}, "ground_state": {"method": "r²SCAN", "program": "our DFT code", "energy_above_hull_meV_per_atom": 0, "magnetic_order_without_4f_moments": "none"}, "notes_on_the_results": {"notes": ["The free electrons' plasma energy is 2.88 eV (2.3 across c and 3.8 along c). The plasmon is given for light polarised along c, where the crystal conducts best. That polarisation's ε₁ first rises through zero at 0.66 eV, but with an ε₂ of 8.0 that is too damped to count as a plasmon. The lowest zero that is sharp, or has little loss, is the plasmon at 14.73 eV.", "Up to 8 eV, the mean ε₂ of the transitions between bands has local peaks of 29 at 1.6 eV and 19 at 3.3 eV. For light polarised along c, the ε₂ of the transitions between bands is already over 1 at 0.3 eV, the lowest energy that is looked at, so no onset is given. A clear window, in which it stays under 1 just above the plasmon, is looked for only where the plasmon lies under 5 eV.", "At 633 nm, by axis, ε is 4.2 + 24i across c and −2.1 + 16i along c.", "Between 0.5 and 5 eV, a small sphere of it in water absorbs with its most prominent peak at 2.56 eV, where its cross-section for each volume is 16 μm² per μm³ and ε is 4.2 + 9.4i for the polarisation that absorbs most. By 5 eV that cross-section has risen further, to 57. The sphere's plasmon needs ε₁ near −3.5 and a small ε₂.", "From 4.11 eV to 4.71 eV, ε₁ is negative for one polarisation and positive for another, and that is the widest of several such stretches. But to count as hyperbolic it has to be larger in size than ε₂ in both, and no such range is 0.05 eV wide. Within that stretch it comes nearest at 4.44 eV, where ε is −2.9 + 10i across c and 0.60 + 9.7i along c."]}, "run_times": {"this_property": ["Our DFT code, r²SCAN single point with independent-particle optics (9 atoms, 396 k-points, 86 empty bands): 24 min on 4 vCPUs (AMD EPYC)."]}}